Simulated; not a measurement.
{"formula": "Hg2CdF6", "space_group": "P4_2/mnm", "property": "band gap", "method": {"name": "HSE06, without phonons or spin–orbit coupling, but for the values that name the coupling", "program": "dft", "known_error": "In our tests on 31 oxides and halides of Zn, Cd, Ga, In, Ge, Sn or Sb, HSE06's gap was nearly always narrower than the measured one, by 0.55 eV on average."}, "notes": ["The change that spin–orbit coupling makes to the gap is from HSE06 made self-consistent with it."], "structure": {"cell": {"a": 5.158, "c": 10.941}, "sites": [["Hg", "4e", 0, 0, 0.3334], ["Cd", "2a", 0, 0, 0], ["F", "4f", 0.3024, 0.3024, 0], ["F", "8j", 0.3097, 0.3097, 0.3385]], "relaxed_in": "r²SCAN", "starting_structure": "a calculated one from the Alexandria database"}, "values": {"band_gap_eV": 2.87, "gap_type": "direct", "valence_top_at": "Γ", "conduction_bottom_at": "Γ", "least_direct_gap_eV": 2.87, "band_gap_with_spin_orbit_eV": 2.74, "least_direct_gap_with_spin_orbit_eV": 2.74}, "ground_state": {"method": "r²SCAN", "program": "dft", "energy_above_hull_meV_per_atom": 54, "band_gap_eV": 1.55, "band_gap_with_spin_orbit_eV": 1.4, "magnetic_order": "none"}, "run_times": {"this_property": ["HSE06 single point with band energies (18 atoms, 75 k-points, bands at 5 k-points): 71 s on 16 vCPUs (Intel Xeon).", "HSE06 single point (18 atoms, 16 k-points): 12 s on 16 vCPUs (Intel Xeon).", "HSE06+SOC single point (18 atoms, 16 k-points): 68 s on 16 vCPUs (Intel Xeon).", "Together these used 40 vCPU-minutes."]}}